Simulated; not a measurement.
{"formula": "Rb2SrPuBr6", "space_group": "P2_1/c", "property": "magnetic ground state among collinear orders", "method": {"name": "r²SCAN+U (U = 1 eV on Pu)", "program": "dft", "known_error": "Our tests don't give its error for the magnetic order of a compound of Np or Pu, and it can choose the wrong order, or give one to a crystal that really has none."}, "notes": ["The moments are spins alone, and a site's is that within a sphere whose radius is about 0.4 of its atom's shortest bond.", "The values with spin–orbit coupling rest on a further run, with no atom moved and the spins started along c. All the others leave it out. A small change in an actinide's spin doesn't show that the coupling matters little.", "In our tests, r²SCAN+U put plutonium's dihalides, Pu₂Cl₅ and Pu₂Br₅ 40 to 110 meV per atom below mixtures of the metal and the trihalide. That is doubtful, since a study of the phase diagram of Pu and PuCl₃ found no lower chloride (Los Alamos report LADC-5728).", "The moments on plutonium are the spins alone, without the orbital moment, which opposes the spin and is usually as large or larger. The real moments on plutonium, and their order, may be quite different, or they may vanish. With five 5f electrons plutonium's real moment is about 1 μB at most, and with six it is zero, so a larger spin here doesn't mean a larger real moment.", "The ground state's two gaps alone don't show whether spin–orbit coupling has inverted the bands.", "With spin–orbit coupling a gap in r²SCAN+U is usually too narrow, unless the bands are inverted, so it needn't be nearer the real one than the gap without."], "caution": "Some of these results are doubtful; see the notes after them.", "values": {"magnetic_order": "ferromagnetic", "kind_of_order_is_decided_in_this_method": false, "net_moment_μB_per_formula_unit": 6.0, "magnetisation_T": 0.18, "site_moments_μB": {"Pu": 5.6}, "with_spin_orbit": {"sizes_of_spin_moments_μB": {"Pu": 5.44}, "net_spin_moment_μB_per_formula_unit": 5.87}, "without_it_on_the_same_k_points": {"sizes_of_spin_moments_μB": {"Pu": 5.6}, "net_spin_moment_μB_per_formula_unit": 6.0}, "list_of_orders": [{"order": "parallel spins", "energy_meV_per_magnetic_atom": 0}, {"order": "spins opposed in all of the Pu–Pu pairs at 7.96 Å and half at 8.17 Å", "energy_meV_per_magnetic_atom": 0.2}, {"order": "spins opposed in all of the Pu–Pu pairs at 7.96 Å and none at 8.17 Å", "energy_meV_per_magnetic_atom": 0.2}, {"order": "spins opposed in none of the Pu–Pu pairs at 7.96 Å and all at 8.17 Å", "energy_meV_per_magnetic_atom": 0.3}]}, "structure": {"cell": {"a": 7.96, "b": 8.439, "c": 13.99, "beta": 124.71}, "sites": [["Rb", "4e", 0.2775, 0.0765, 0.75], ["Sr", "2a", 0, 0, 0], ["Pu", "2d", 0.5, 0, 0.5], ["Br", "4e", 0.1389, 0.0353, 0.2504], ["Br", "4e", 0.2499, 0.6978, 0.0572], ["Br", "4e", 0.364, 0.1989, 0.0563]], "relaxed_in": "r²SCAN+U (U = 1 eV on Pu)", "starting_structure": "a calculated one from the Alexandria database"}, "ground_state": {"method": "r²SCAN+U", "program": "dft", "energy_above_hull_meV_per_atom": 0}, "notes_on_the_results": {"notes": ["By their coarse meshes of k-points, the list's energies can be several meV off.", "The lowest calculated mixture of competing phases rests on the fitted energy of Pu, with which that metal's compounds can be off by 1 eV for each of its atoms. Alloys and other metal-rich compounds of Pu are left out in r²SCAN+U, and one of them might lower the mixture.", "The magnetic order is undecided, since the lowest states are too close to rank with confidence. One of them has opposed spins and no net moment, and the values are for another. The spins lie 8.0 Å or more apart and hardly couple, so they would be paramagnetic at all but the lowest temperatures.", "This is the lowest state found from six collinear starts. The list's distances and energies, per Pu, are from rougher runs with fewer k-points, on the structure relaxed from parallel spins. The gap depends on the order: in r²SCAN+U and on the same k-points, another state, with opposed spins and no net moment, has a gap that is 0.08 eV wider. The list leaves out further states, from +0.3 up.", "The electrons with a U may settle in several states, and this is the lowest that a search found in this cell."]}}